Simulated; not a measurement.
{"series": "Selective deposition: Si₂H₆ [disilane] on each surface", "what_changes": "the surface", "about": "These values are gathered from the members' own records, and the series may have further members that aren't given here. A pair of members is compared in the methods that have both. The methods disagree on it if two put it in opposite orders, each by more than any stated margin, and it's otherwise too close to tell if one is within that margin. Signs are counted likewise. A percentage is null where the mean size is within the margin. Agreement between methods doesn't show that they're right.", "quantities": [{"quantity": "the whole molecule's adsorption energy, in eV", "methods_and_checks": ["Plane-wave PAW DFT on slabs in the DFT code. Learned potentials proposed the structures, r²SCAN+rVV10 converged them, and any other method is a single point on those. Energies have no zero-point terms. The fastest of the searched reactions is taken for each member, by transition-state theory at 250 °C and 10 Pa, so its sort can change along the series. No rate can exceed the gas's collisions with a site. A star marks what is bound to the surface, and an amorphous face is one small patch, whose sites may not be typical. A product can fall back until its by-product leaves, or until a further step uses it up, which is assumed to take a second. An H atom that splits off an arriving molecule on a metal is assumed not to return. This method's transition states missed our check against measurements: r²SCAN+rVV10 put 18 of 19, mostly of small molecules on silicon and metals, lower against the gas than experiments do, and was off by 0.38 eV on average (76% of their mean size, or 3.7 decades in a rate at 250 °C), and rev-vdW-DF2 by 0.30 eV (59%). A second check judged r²SCAN+rVV10's mean errors by pass marks that we fixed beforehand. Its measurements are mostly of small molecules, and its desorptions mostly of weakly bound ones, near 200 K. The 55 free-energy barriers to desorption from metals were 22% off, mostly too high, which passes, but is no better than guessing one value for all (rev-vdW-DF2 was 30% off, mostly too low, and misses). Without Au and Ag r²SCAN+rVV10's error is 32%, which would miss. The 31 on bare oxides and graphite were 18% off, which passes (rev-vdW-DF2 was 29% off, and misses). The 20 prefactors of desorption were 1.5 decades off, mostly too high, which only just passes, but is no better than guessing one value for all. The 16 free-energy barriers to a first reaction on metals were 26% off, mostly too low, which misses (rev-vdW-DF2 was 26% off, mostly too low, and misses). The 14 free-energy barriers to a layer's decomposition on metals were 51% off, mostly too high, which misses, and is no better than guessing one value for all (rev-vdW-DF2 was 50% off, and misses). The worst was four times too high, in a perfect layer that left its fragments no free site, and 3 more layers gave no value. The 10 chances that a precursor reacts at a collision were 4.2 decades off, too high in 8, which misses, and is no better than guessing one value for all (rev-vdW-DF2 was 4.0 decades off, too high in 8, and misses). About half of those references are our estimates from the dose that saturates a face, whereas the calculation is for its best site. The 12 chances that H₂ or CH₄ reacts at a collision with a metal were 1.6 decades off, too high in 12, which passes (rev-vdW-DF2 was 1.0 decades off, too high in 10, and passes). The 43 full layers' densities were 27% off, which misses. On metals the outcome was right for 42 of 43 molecules that react on heating, and 18 of 27 that leave whole, which misses. Another 5 of its slowest cases hadn't ended. No rate was checked for a precursor of Mo, Ru or Hf, on a native oxide, or for any precursor on a layer. These are calculated steps on ideal slabs, and no forecast of whether or where a film grows, even where the methods agree. A rule that we built on such steps called 22 of 50 published cases of selective deposition rightly (44%), where always saying “no selectivity” gets 25."], "members": [{"member": "Ge(100)-(2×1), with one H on each dimer atom", "note": "Our H-terminated Ge(100) is taken to keep all its H, but a dimer's loss of H₂ costs only 1.3 eV on average in r²SCAN+rVV10. So a hot face has some bare dimers, whose reactions are left out, and can outweigh those that are given.", "r²SCAN+rVV10": -0.37, "rev-vdW-DF2": -0.34, "optB88-vdW": -0.46, "HSE06-D3(BJ)": -0.56, "ωB97M-V": -0.51}, {"member": "Si(100)-(2×1), with one Cl on each dimer atom", "note": "The search for poses also met a reacted state (Si₂H₆ → SiH₃* + SiH₃(Cl)*, with what it took from the face in brackets) at about -0.5 eV in r²SCAN+rVV10, below the bound molecule and every product on the surface that is given. No path to it is given, so the molecule may be held more firmly than these values and rates suggest.", "r²SCAN+rVV10": -0.23, "rev-vdW-DF2": -0.22, "optB88-vdW": -0.33, "HSE06-D3(BJ)": -0.3, "ωB97M-V": -0.28}, {"member": "Si(100)-(2×1), with one H on each dimer atom", "note": "Our H-terminated Si(100) is taken to keep all its H, but a dimer's loss of H₂ costs only 2.2 eV on average in r²SCAN+rVV10. So a hot face has some bare dimers, whose reactions are left out, and can outweigh those that are given.", "r²SCAN+rVV10": -0.34, "rev-vdW-DF2": -0.36, "optB88-vdW": -0.46, "HSE06-D3(BJ)": -0.53, "ωB97M-V": -0.5}, {"member": "Si(110), with one H on each top Si atom", "r²SCAN+rVV10": -0.22, "rev-vdW-DF2": -0.25, "optB88-vdW": -0.34, "HSE06-D3(BJ)": -0.34, "ωB97M-V": -0.3}, {"member": "Si₀.₅Ge₀.₅(100)-(2×1), with one Cl on each dimer atom", "note": "The search for poses also met a reacted state (Si₂H₆ → SiH₃* + SiH₃(Cl)*, with what it took from the face in brackets) at about -0.8 eV in r²SCAN+rVV10, below the bound molecule and every product on the surface that is given. No path to it is given, so the molecule may be held more firmly than these values and rates suggest.", "r²SCAN+rVV10": -0.23, "rev-vdW-DF2": -0.23, "optB88-vdW": -0.33, "HSE06-D3(BJ)": -0.31, "ωB97M-V": -0.28}, {"member": "Si₀.₅Ge₀.₅(100)-(2×1), with one H on each dimer atom", "note": "Our H-terminated SiGe(100) is taken to keep all its H, but a dimer's loss of H₂ costs only 1.7 eV on average in r²SCAN+rVV10. So a hot face has some bare dimers, whose reactions are left out, and can outweigh those that are given.", "r²SCAN+rVV10": -0.36, "rev-vdW-DF2": -0.35, "optB88-vdW": -0.46, "HSE06-D3(BJ)": -0.55, "ωB97M-V": -0.5}, {"member": "amorphous Al₂O₃ with 7.2 OH per nm²", "note": "One of the face's protons moved to, or well towards, another atom under the bound molecule. The binding includes that, and no barrier to it was searched for.", "r²SCAN+rVV10": -0.67, "rev-vdW-DF2": -0.57, "optB88-vdW": -0.73, "HSE06-D3(BJ)": -0.77, "ωB97M-V": -0.74}, {"member": "amorphous HfO₂ with 6.7 OH per nm²", "r²SCAN+rVV10": -0.6, "rev-vdW-DF2": -0.5, "optB88-vdW": -0.68, "HSE06-D3(BJ)": -0.79, "ωB97M-V": -0.67}, {"member": "amorphous SiO₂ with 4.1 OH per nm²", "r²SCAN+rVV10": -0.51, "rev-vdW-DF2": -0.51, "optB88-vdW": -0.71, "HSE06-D3(BJ)": -0.66, "ωB97M-V": -0.56}, {"member": "amorphous Si₂N₂O with 1.7 NH₂, 3.4 OH and 3.4 NH per nm²", "r²SCAN+rVV10": -0.47, "rev-vdW-DF2": -0.42, "optB88-vdW": -0.57, "HSE06-D3(BJ)": -0.59, "ωB97M-V": -0.55}, {"member": "amorphous Si₃N₄ with 4.3 NH₂ and 4.3 NH per nm²", "r²SCAN+rVV10": -0.49, "rev-vdW-DF2": -0.46, "optB88-vdW": -0.6, "HSE06-D3(BJ)": -0.65, "ωB97M-V": -0.58}, {"member": "bare Si(100), with buckled dimers (p(2×2))", "note": "Scissions were searched for within a row of dimers. One across the trough between two rows is given only if a pose fell that way, and its top might be lower, as one molecule's was by 0.25 eV.", "r²SCAN+rVV10": -0.63, "rev-vdW-DF2": -0.6, "optB88-vdW": -0.68, "HSE06-D3(BJ)": -0.84}, {"member": "bare Si₀.₅Ge₀.₅(100), with buckled dimers (p(2×2))", "note": "Scissions were searched for within a row of dimers. One across the trough between two rows is given only if a pose fell that way, and its top might be lower, as one molecule's was by 0.25 eV.", "r²SCAN+rVV10": -0.63, "rev-vdW-DF2": -0.53, "optB88-vdW": -0.61, "HSE06-D3(BJ)": -0.82}, {"member": "dried amorphous SiO₂, with strained, exposed Si and 1.4 free OH per nm²", "note": "The search for poses also met a reacted state (Si₂H₆ → SiH₃* + SiH₃*) at about -1.9 eV in r²SCAN+rVV10, below the bound molecule and every product on the surface that is given. No path to it is given, so the molecule may be held more firmly than these values and rates suggest.", "r²SCAN+rVV10": -0.5, "rev-vdW-DF2": -0.48, "optB88-vdW": -0.68, "HSE06-D3(BJ)": -0.66, "ωB97M-V": -0.58}, {"member": "methylated amorphous SiO₂ (a model of SiOCH), with 2.8 Si–CH₃ and 1.4 OH per nm²", "r²SCAN+rVV10": -0.41, "rev-vdW-DF2": -0.42, "optB88-vdW": -0.61, "HSE06-D3(BJ)": -0.57, "ωB97M-V": -0.47}]}, {"quantity": "the energy of the fastest reaction's top, from the reactants, in eV", "methods_and_checks": ["Plane-wave PAW DFT on slabs in the DFT code. Learned potentials proposed the structures, r²SCAN+rVV10 converged them, and any other method is a single point on those. Energies have no zero-point terms. The fastest of the searched reactions is taken for each member, by transition-state theory at 250 °C and 10 Pa, so its sort can change along the series. No rate can exceed the gas's collisions with a site. A star marks what is bound to the surface, and an amorphous face is one small patch, whose sites may not be typical. A product can fall back until its by-product leaves, or until a further step uses it up, which is assumed to take a second. An H atom that splits off an arriving molecule on a metal is assumed not to return. This method's transition states missed our check against measurements: r²SCAN+rVV10 put 18 of 19, mostly of small molecules on silicon and metals, lower against the gas than experiments do, and was off by 0.38 eV on average (76% of their mean size, or 3.7 decades in a rate at 250 °C), and rev-vdW-DF2 by 0.30 eV (59%). A second check judged r²SCAN+rVV10's mean errors by pass marks that we fixed beforehand. Its measurements are mostly of small molecules, and its desorptions mostly of weakly bound ones, near 200 K. The 55 free-energy barriers to desorption from metals were 22% off, mostly too high, which passes, but is no better than guessing one value for all (rev-vdW-DF2 was 30% off, mostly too low, and misses). Without Au and Ag r²SCAN+rVV10's error is 32%, which would miss. The 31 on bare oxides and graphite were 18% off, which passes (rev-vdW-DF2 was 29% off, and misses). The 20 prefactors of desorption were 1.5 decades off, mostly too high, which only just passes, but is no better than guessing one value for all. The 16 free-energy barriers to a first reaction on metals were 26% off, mostly too low, which misses (rev-vdW-DF2 was 26% off, mostly too low, and misses). The 14 free-energy barriers to a layer's decomposition on metals were 51% off, mostly too high, which misses, and is no better than guessing one value for all (rev-vdW-DF2 was 50% off, and misses). The worst was four times too high, in a perfect layer that left its fragments no free site, and 3 more layers gave no value. The 10 chances that a precursor reacts at a collision were 4.2 decades off, too high in 8, which misses, and is no better than guessing one value for all (rev-vdW-DF2 was 4.0 decades off, too high in 8, and misses). About half of those references are our estimates from the dose that saturates a face, whereas the calculation is for its best site. The 12 chances that H₂ or CH₄ reacts at a collision with a metal were 1.6 decades off, too high in 12, which passes (rev-vdW-DF2 was 1.0 decades off, too high in 10, and passes). The 43 full layers' densities were 27% off, which misses. On metals the outcome was right for 42 of 43 molecules that react on heating, and 18 of 27 that leave whole, which misses. Another 5 of its slowest cases hadn't ended. No rate was checked for a precursor of Mo, Ru or Hf, on a native oxide, or for any precursor on a layer. These are calculated steps on ideal slabs, and no forecast of whether or where a film grows, even where the methods agree. A rule that we built on such steps called 22 of 50 published cases of selective deposition rightly (44%), where always saying “no selectivity” gets 25."], "members": [{"member": "Ge(100)-(2×1), with one H on each dimer atom", "note": "Ge–H* + Si₂H₆ → Ge–SiH₂(SiH₃)* + H₂. Our H-terminated Ge(100) is taken to keep all its H, but a dimer's loss of H₂ costs only 1.3 eV on average in r²SCAN+rVV10. So a hot face has some bare dimers, whose reactions are left out, and can outweigh those that are given.", "r²SCAN+rVV10": 1.46, "rev-vdW-DF2": 1.17, "optB88-vdW": 1.09, "HSE06-D3(BJ)": 1.32, "ωB97M-V": 1.78}, {"member": "Si(100)-(2×1), with one Cl on each dimer atom", "note": "Cl* + Si₂H₆ → H* + SiH₂(SiH₃)Cl. The search for poses also met a reacted state (Si₂H₆ → SiH₃* + SiH₃(Cl)*, with what it took from the face in brackets) at about -0.5 eV in r²SCAN+rVV10, below the bound molecule and every product on the surface that is given. No path to it is given, so the molecule may be held more firmly than these values and rates suggest.", "r²SCAN+rVV10": 1.35, "rev-vdW-DF2": 1.23, "optB88-vdW": 1.15, "HSE06-D3(BJ)": 1.23, "ωB97M-V": 1.25}, {"member": "Si(100)-(2×1), with one H on each dimer atom", "note": "Si–H* + Si₂H₆ → Si–SiH₃* + SiH₄. Our H-terminated Si(100) is taken to keep all its H, but a dimer's loss of H₂ costs only 2.2 eV on average in r²SCAN+rVV10. So a hot face has some bare dimers, whose reactions are left out, and can outweigh those that are given.", "r²SCAN+rVV10": 1.83, "rev-vdW-DF2": 1.78, "optB88-vdW": 1.81, "HSE06-D3(BJ)": 1.7, "ωB97M-V": 2.14}, {"member": "Si(110), with one H on each top Si atom", "note": "Si–H* + Si₂H₆ → Si–SiH₃* + SiH₄.", "r²SCAN+rVV10": 2.12, "rev-vdW-DF2": 2.07, "optB88-vdW": 2.1, "HSE06-D3(BJ)": 1.97, "ωB97M-V": 2.39}, {"member": "Si₀.₅Ge₀.₅(100)-(2×1), with one Cl on each dimer atom", "note": "Cl* + Si₂H₆ → H* + SiH₂(SiH₃)Cl. The search for poses also met a reacted state (Si₂H₆ → SiH₃* + SiH₃(Cl)*, with what it took from the face in brackets) at about -0.8 eV in r²SCAN+rVV10, below the bound molecule and every product on the surface that is given. No path to it is given, so the molecule may be held more firmly than these values and rates suggest.", "r²SCAN+rVV10": 1.19, "rev-vdW-DF2": 1.1, "optB88-vdW": 1.02, "HSE06-D3(BJ)": 1.07, "ωB97M-V": 1.23}, {"member": "Si₀.₅Ge₀.₅(100)-(2×1), with one H on each dimer atom", "note": "Si₂H₆ → SiH₂(SiH₃)* + H*, opening one of the face's Si–Ge bonds. Our H-terminated SiGe(100) is taken to keep all its H, but a dimer's loss of H₂ costs only 1.7 eV on average in r²SCAN+rVV10. So a hot face has some bare dimers, whose reactions are left out, and can outweigh those that are given.", "r²SCAN+rVV10": 1.69, "rev-vdW-DF2": 1.52, "optB88-vdW": 1.42, "HSE06-D3(BJ)": 1.53, "ωB97M-V": 1.71}, {"member": "amorphous Al₂O₃ with 7.2 OH per nm²", "note": "O–H* + Si₂H₆ → O–SiH₃* + SiH₄. One of the face's protons moved to, or well towards, another atom under the bound molecule. The binding includes that, and no barrier to it was searched for.", "r²SCAN+rVV10": 0.31, "rev-vdW-DF2": 0.43, "optB88-vdW": 0.32, "HSE06-D3(BJ)": 0.14, "ωB97M-V": 0.28}, {"member": "amorphous HfO₂ with 6.7 OH per nm²", "note": "O–H* + Si₂H₆ → O–SiH₂(SiH₃)* + H₂.", "r²SCAN+rVV10": 0.19, "rev-vdW-DF2": 0.28, "optB88-vdW": 0.17, "HSE06-D3(BJ)": 0.03, "ωB97M-V": 0.38}, {"member": "amorphous SiO₂ with 4.1 OH per nm²", "note": "O–H* + Si₂H₆ → O–SiH₂(SiH₃)* + H₂.", "r²SCAN+rVV10": 1.05, "rev-vdW-DF2": 1.04, "optB88-vdW": 0.9, "HSE06-D3(BJ)": 1.01, "ωB97M-V": 1.27}, {"member": "amorphous Si₂N₂O with 1.7 NH₂, 3.4 OH and 3.4 NH per nm²", "note": "O–H* + Si₂H₆ → O–SiH₂(SiH₃)* + H₂.", "r²SCAN+rVV10": 0.97, "rev-vdW-DF2": 0.96, "optB88-vdW": 0.88, "HSE06-D3(BJ)": 0.87, "ωB97M-V": 1.06}, {"member": "amorphous Si₃N₄ with 4.3 NH₂ and 4.3 NH per nm²", "note": "N–H* + Si₂H₆ → N–SiH₃* + SiH₄. Another proposed path, which might be lower, came to nothing in DFT.", "r²SCAN+rVV10": 0.92, "rev-vdW-DF2": 0.87, "optB88-vdW": 0.8, "HSE06-D3(BJ)": 0.68, "ωB97M-V": 0.89}, {"member": "bare Si(100), with buckled dimers (p(2×2))", "note": "Si₂H₆ → SiH₂(SiH₃)* + H*. Scissions were searched for within a row of dimers. One across the trough between two rows is given only if a pose fell that way, and its top might be lower, as one molecule's was by 0.25 eV.", "r²SCAN+rVV10": -0.51, "rev-vdW-DF2": -0.42, "optB88-vdW": -0.44, "HSE06-D3(BJ)": -0.62}, {"member": "bare Si₀.₅Ge₀.₅(100), with buckled dimers (p(2×2))", "note": "Si₂H₆ → SiH₂(SiH₃)* + H*. Scissions were searched for within a row of dimers. One across the trough between two rows is given only if a pose fell that way, and its top might be lower, as one molecule's was by 0.25 eV.", "r²SCAN+rVV10": -0.44, "rev-vdW-DF2": -0.26, "optB88-vdW": -0.27, "HSE06-D3(BJ)": -0.5}, {"member": "dried amorphous SiO₂, with strained, exposed Si and 1.4 free OH per nm²", "note": "Si₂H₆ → SiH₂(SiH₃)* + H*, opening one of the face's Si–O bonds. The search for poses also met a reacted state (Si₂H₆ → SiH₃* + SiH₃*) at about -1.9 eV in r²SCAN+rVV10, below the bound molecule and every product on the surface that is given. No path to it is given, so the molecule may be held more firmly than these values and rates suggest.", "r²SCAN+rVV10": -0.16, "rev-vdW-DF2": -0.07, "optB88-vdW": -0.23, "HSE06-D3(BJ)": -0.26, "ωB97M-V": -0.16}, {"member": "methylated amorphous SiO₂ (a model of SiOCH), with 2.8 Si–CH₃ and 1.4 OH per nm²", "note": "O–H* + Si₂H₆ → O–SiH₂(SiH₃)* + H₂.", "r²SCAN+rVV10": 1.18, "rev-vdW-DF2": 1.18, "optB88-vdW": 1.06, "HSE06-D3(BJ)": 1.09, "ωB97M-V": 1.27}]}, {"quantity": "the fastest reaction's barrier from the bound molecule, in eV", "methods_and_checks": ["Plane-wave PAW DFT on slabs in the DFT code. Learned potentials proposed the structures, r²SCAN+rVV10 converged them, and any other method is a single point on those. Energies have no zero-point terms. The fastest of the searched reactions is taken for each member, by transition-state theory at 250 °C and 10 Pa, so its sort can change along the series. No rate can exceed the gas's collisions with a site. A star marks what is bound to the surface, and an amorphous face is one small patch, whose sites may not be typical. A product can fall back until its by-product leaves, or until a further step uses it up, which is assumed to take a second. An H atom that splits off an arriving molecule on a metal is assumed not to return. This method's transition states missed our check against measurements: r²SCAN+rVV10 put 18 of 19, mostly of small molecules on silicon and metals, lower against the gas than experiments do, and was off by 0.38 eV on average (76% of their mean size, or 3.7 decades in a rate at 250 °C), and rev-vdW-DF2 by 0.30 eV (59%). A second check judged r²SCAN+rVV10's mean errors by pass marks that we fixed beforehand. Its measurements are mostly of small molecules, and its desorptions mostly of weakly bound ones, near 200 K. The 55 free-energy barriers to desorption from metals were 22% off, mostly too high, which passes, but is no better than guessing one value for all (rev-vdW-DF2 was 30% off, mostly too low, and misses). Without Au and Ag r²SCAN+rVV10's error is 32%, which would miss. The 31 on bare oxides and graphite were 18% off, which passes (rev-vdW-DF2 was 29% off, and misses). The 20 prefactors of desorption were 1.5 decades off, mostly too high, which only just passes, but is no better than guessing one value for all. The 16 free-energy barriers to a first reaction on metals were 26% off, mostly too low, which misses (rev-vdW-DF2 was 26% off, mostly too low, and misses). The 14 free-energy barriers to a layer's decomposition on metals were 51% off, mostly too high, which misses, and is no better than guessing one value for all (rev-vdW-DF2 was 50% off, and misses). The worst was four times too high, in a perfect layer that left its fragments no free site, and 3 more layers gave no value. The 10 chances that a precursor reacts at a collision were 4.2 decades off, too high in 8, which misses, and is no better than guessing one value for all (rev-vdW-DF2 was 4.0 decades off, too high in 8, and misses). About half of those references are our estimates from the dose that saturates a face, whereas the calculation is for its best site. The 12 chances that H₂ or CH₄ reacts at a collision with a metal were 1.6 decades off, too high in 12, which passes (rev-vdW-DF2 was 1.0 decades off, too high in 10, and passes). The 43 full layers' densities were 27% off, which misses. On metals the outcome was right for 42 of 43 molecules that react on heating, and 18 of 27 that leave whole, which misses. Another 5 of its slowest cases hadn't ended. No rate was checked for a precursor of Mo, Ru or Hf, on a native oxide, or for any precursor on a layer. These are calculated steps on ideal slabs, and no forecast of whether or where a film grows, even where the methods agree. A rule that we built on such steps called 22 of 50 published cases of selective deposition rightly (44%), where always saying “no selectivity” gets 25."], "members": [{"member": "Ge(100)-(2×1), with one H on each dimer atom", "note": "Ge–H* + Si₂H₆ → Ge–SiH₂(SiH₃)* + H₂. Our H-terminated Ge(100) is taken to keep all its H, but a dimer's loss of H₂ costs only 1.3 eV on average in r²SCAN+rVV10. So a hot face has some bare dimers, whose reactions are left out, and can outweigh those that are given.", "r²SCAN+rVV10": 1.83, "rev-vdW-DF2": 1.51, "optB88-vdW": 1.55, "HSE06-D3(BJ)": 1.88, "ωB97M-V": 2.29}, {"member": "Si(100)-(2×1), with one Cl on each dimer atom", "note": "Cl* + Si₂H₆ → H* + SiH₂(SiH₃)Cl. The search for poses also met a reacted state (Si₂H₆ → SiH₃* + SiH₃(Cl)*, with what it took from the face in brackets) at about -0.5 eV in r²SCAN+rVV10, below the bound molecule and every product on the surface that is given. No path to it is given, so the molecule may be held more firmly than these values and rates suggest.", "r²SCAN+rVV10": 1.58, "rev-vdW-DF2": 1.45, "optB88-vdW": 1.48, "HSE06-D3(BJ)": 1.53, "ωB97M-V": 1.53}, {"member": "Si(100)-(2×1), with one H on each dimer atom", "note": "Si–H* + Si₂H₆ → Si–SiH₃* + SiH₄. Our H-terminated Si(100) is taken to keep all its H, but a dimer's loss of H₂ costs only 2.2 eV on average in r²SCAN+rVV10. So a hot face has some bare dimers, whose reactions are left out, and can outweigh those that are given.", "r²SCAN+rVV10": 2.17, "rev-vdW-DF2": 2.13, "optB88-vdW": 2.27, "HSE06-D3(BJ)": 2.24, "ωB97M-V": 2.63}, {"member": "Si(110), with one H on each top Si atom", "note": "Si–H* + Si₂H₆ → Si–SiH₃* + SiH₄.", "r²SCAN+rVV10": 2.34, "rev-vdW-DF2": 2.32, "optB88-vdW": 2.44, "HSE06-D3(BJ)": 2.31, "ωB97M-V": 2.69}, {"member": "Si₀.₅Ge₀.₅(100)-(2×1), with one Cl on each dimer atom", "note": "Cl* + Si₂H₆ → H* + SiH₂(SiH₃)Cl. The search for poses also met a reacted state (Si₂H₆ → SiH₃* + SiH₃(Cl)*, with what it took from the face in brackets) at about -0.8 eV in r²SCAN+rVV10, below the bound molecule and every product on the surface that is given. No path to it is given, so the molecule may be held more firmly than these values and rates suggest.", "r²SCAN+rVV10": 1.42, "rev-vdW-DF2": 1.33, "optB88-vdW": 1.35, "HSE06-D3(BJ)": 1.38, "ωB97M-V": 1.51}, {"member": "Si₀.₅Ge₀.₅(100)-(2×1), with one H on each dimer atom", "note": "Si₂H₆ → SiH₂(SiH₃)* + H*, opening one of the face's Si–Ge bonds. Our H-terminated SiGe(100) is taken to keep all its H, but a dimer's loss of H₂ costs only 1.7 eV on average in r²SCAN+rVV10. So a hot face has some bare dimers, whose reactions are left out, and can outweigh those that are given.", "r²SCAN+rVV10": 2.04, "rev-vdW-DF2": 1.87, "optB88-vdW": 1.88, "HSE06-D3(BJ)": 2.08, "ωB97M-V": 2.21}, {"member": "amorphous Al₂O₃ with 7.2 OH per nm²", "note": "O–H* + Si₂H₆ → O–SiH₃* + SiH₄. One of the face's protons moved to, or well towards, another atom under the bound molecule. The binding includes that, and no barrier to it was searched for.", "r²SCAN+rVV10": 0.98, "rev-vdW-DF2": 1.0, "optB88-vdW": 1.05, "HSE06-D3(BJ)": 0.91, "ωB97M-V": 1.03}, {"member": "amorphous HfO₂ with 6.7 OH per nm²", "note": "O–H* + Si₂H₆ → O–SiH₂(SiH₃)* + H₂.", "r²SCAN+rVV10": 0.79, "rev-vdW-DF2": 0.79, "optB88-vdW": 0.85, "HSE06-D3(BJ)": 0.82, "ωB97M-V": 1.05}, {"member": "amorphous SiO₂ with 4.1 OH per nm²", "note": "O–H* + Si₂H₆ → O–SiH₂(SiH₃)* + H₂.", "r²SCAN+rVV10": 1.56, "rev-vdW-DF2": 1.55, "optB88-vdW": 1.6, "HSE06-D3(BJ)": 1.67, "ωB97M-V": 1.83}, {"member": "amorphous Si₂N₂O with 1.7 NH₂, 3.4 OH and 3.4 NH per nm²", "note": "O–H* + Si₂H₆ → O–SiH₂(SiH₃)* + H₂.", "r²SCAN+rVV10": 1.44, "rev-vdW-DF2": 1.38, "optB88-vdW": 1.46, "HSE06-D3(BJ)": 1.46, "ωB97M-V": 1.62}, {"member": "amorphous Si₃N₄ with 4.3 NH₂ and 4.3 NH per nm²", "note": "N–H* + Si₂H₆ → N–SiH₃* + SiH₄. Another proposed path, which might be lower, came to nothing in DFT.", "r²SCAN+rVV10": 1.41, "rev-vdW-DF2": 1.33, "optB88-vdW": 1.39, "HSE06-D3(BJ)": 1.33, "ωB97M-V": 1.46}, {"member": "bare Si(100), with buckled dimers (p(2×2))", "note": "Si₂H₆ → SiH₂(SiH₃)* + H*. Scissions were searched for within a row of dimers. One across the trough between two rows is given only if a pose fell that way, and its top might be lower, as one molecule's was by 0.25 eV.", "r²SCAN+rVV10": 0.12, "rev-vdW-DF2": 0.18, "optB88-vdW": 0.24, "HSE06-D3(BJ)": 0.22}, {"member": "bare Si₀.₅Ge₀.₅(100), with buckled dimers (p(2×2))", "note": "Si₂H₆ → SiH₂(SiH₃)* + H*. Scissions were searched for within a row of dimers. One across the trough between two rows is given only if a pose fell that way, and its top might be lower, as one molecule's was by 0.25 eV.", "r²SCAN+rVV10": 0.19, "rev-vdW-DF2": 0.27, "optB88-vdW": 0.34, "HSE06-D3(BJ)": 0.32}, {"member": "dried amorphous SiO₂, with strained, exposed Si and 1.4 free OH per nm²", "note": "Si₂H₆ → SiH₂(SiH₃)* + H*, opening one of the face's Si–O bonds. The search for poses also met a reacted state (Si₂H₆ → SiH₃* + SiH₃*) at about -1.9 eV in r²SCAN+rVV10, below the bound molecule and every product on the surface that is given. No path to it is given, so the molecule may be held more firmly than these values and rates suggest.", "r²SCAN+rVV10": 0.35, "rev-vdW-DF2": 0.4, "optB88-vdW": 0.45, "HSE06-D3(BJ)": 0.4, "ωB97M-V": 0.42}, {"member": "methylated amorphous SiO₂ (a model of SiOCH), with 2.8 Si–CH₃ and 1.4 OH per nm²", "note": "O–H* + Si₂H₆ → O–SiH₂(SiH₃)* + H₂.", "r²SCAN+rVV10": 1.58, "rev-vdW-DF2": 1.6, "optB88-vdW": 1.66, "HSE06-D3(BJ)": 1.66, "ωB97M-V": 1.75}]}, {"quantity": "the fastest reaction's effective free-energy barrier G at 250 °C and 10 Pa, in eV, such that its rate for a site is (kT/h) exp(−G/kT)", "methods_and_checks": ["Plane-wave PAW DFT on slabs in the DFT code. Learned potentials proposed the structures, r²SCAN+rVV10 converged them, and any other method is a single point on those. Energies have no zero-point terms. The fastest of the searched reactions is taken for each member, by transition-state theory at 250 °C and 10 Pa, so its sort can change along the series. No rate can exceed the gas's collisions with a site. A star marks what is bound to the surface, and an amorphous face is one small patch, whose sites may not be typical. A product can fall back until its by-product leaves, or until a further step uses it up, which is assumed to take a second. An H atom that splits off an arriving molecule on a metal is assumed not to return. This method's transition states missed our check against measurements: r²SCAN+rVV10 put 18 of 19, mostly of small molecules on silicon and metals, lower against the gas than experiments do, and was off by 0.38 eV on average (76% of their mean size, or 3.7 decades in a rate at 250 °C), and rev-vdW-DF2 by 0.30 eV (59%). A second check judged r²SCAN+rVV10's mean errors by pass marks that we fixed beforehand. Its measurements are mostly of small molecules, and its desorptions mostly of weakly bound ones, near 200 K. The 55 free-energy barriers to desorption from metals were 22% off, mostly too high, which passes, but is no better than guessing one value for all (rev-vdW-DF2 was 30% off, mostly too low, and misses). Without Au and Ag r²SCAN+rVV10's error is 32%, which would miss. The 31 on bare oxides and graphite were 18% off, which passes (rev-vdW-DF2 was 29% off, and misses). The 20 prefactors of desorption were 1.5 decades off, mostly too high, which only just passes, but is no better than guessing one value for all. The 16 free-energy barriers to a first reaction on metals were 26% off, mostly too low, which misses (rev-vdW-DF2 was 26% off, mostly too low, and misses). The 14 free-energy barriers to a layer's decomposition on metals were 51% off, mostly too high, which misses, and is no better than guessing one value for all (rev-vdW-DF2 was 50% off, and misses). The worst was four times too high, in a perfect layer that left its fragments no free site, and 3 more layers gave no value. The 10 chances that a precursor reacts at a collision were 4.2 decades off, too high in 8, which misses, and is no better than guessing one value for all (rev-vdW-DF2 was 4.0 decades off, too high in 8, and misses). About half of those references are our estimates from the dose that saturates a face, whereas the calculation is for its best site. The 12 chances that H₂ or CH₄ reacts at a collision with a metal were 1.6 decades off, too high in 12, which passes (rev-vdW-DF2 was 1.0 decades off, too high in 10, and passes). The 43 full layers' densities were 27% off, which misses. On metals the outcome was right for 42 of 43 molecules that react on heating, and 18 of 27 that leave whole, which misses. Another 5 of its slowest cases hadn't ended. No rate was checked for a precursor of Mo, Ru or Hf, on a native oxide, or for any precursor on a layer. These are calculated steps on ideal slabs, and no forecast of whether or where a film grows, even where the methods agree. A rule that we built on such steps called 22 of 50 published cases of selective deposition rightly (44%), where always saying “no selectivity” gets 25."], "members": [{"member": "Ge(100)-(2×1), with one H on each dimer atom", "note": "Ge–H* + Si₂H₆ → Ge–SiH₂(SiH₃)* + H₂. In r²SCAN+rVV10 that rate is 10^-12.9 s⁻¹. Our H-terminated Ge(100) is taken to keep all its H, but a dimer's loss of H₂ costs only 1.3 eV on average in r²SCAN+rVV10. So a hot face has some bare dimers, whose reactions are left out, and can outweigh those that are given.", "r²SCAN+rVV10": 2.69, "rev-vdW-DF2": 2.4, "optB88-vdW": 2.32, "HSE06-D3(BJ)": 2.55, "ωB97M-V": 3.02}, {"member": "Si(100)-(2×1), with one Cl on each dimer atom", "note": "Cl* + Si₂H₆ → H* + SiH₂(SiH₃)Cl. In r²SCAN+rVV10 that rate is 10^-13.1 s⁻¹. The search for poses also met a reacted state (Si₂H₆ → SiH₃* + SiH₃(Cl)*, with what it took from the face in brackets) at about -0.5 eV in r²SCAN+rVV10, below the bound molecule and every product on the surface that is given. No path to it is given, so the molecule may be held more firmly than these values and rates suggest.", "r²SCAN+rVV10": 2.71, "rev-vdW-DF2": 2.59, "optB88-vdW": 2.51, "HSE06-D3(BJ)": 2.59, "ωB97M-V": 2.61}, {"member": "Si(100)-(2×1), with one H on each dimer atom", "note": "Si–H* + Si₂H₆ → Si–SiH₃* + SiH₄. In r²SCAN+rVV10 that rate is 10^-16.9 s⁻¹. Our H-terminated Si(100) is taken to keep all its H, but a dimer's loss of H₂ costs only 2.2 eV on average in r²SCAN+rVV10. So a hot face has some bare dimers, whose reactions are left out, and can outweigh those that are given.", "r²SCAN+rVV10": 3.1, "rev-vdW-DF2": 3.05, "optB88-vdW": 3.08, "HSE06-D3(BJ)": 2.97, "ωB97M-V": 3.41}, {"member": "Si(110), with one H on each top Si atom", "note": "Si–H* + Si₂H₆ → Si–SiH₃* + SiH₄. In r²SCAN+rVV10 that rate is 10^-19.9 s⁻¹.", "r²SCAN+rVV10": 3.42, "rev-vdW-DF2": 3.37, "optB88-vdW": 3.41, "HSE06-D3(BJ)": 3.27, "ωB97M-V": 3.7}, {"member": "Si₀.₅Ge₀.₅(100)-(2×1), with one Cl on each dimer atom", "note": "Cl* + Si₂H₆ → H* + SiH₂(SiH₃)Cl. In r²SCAN+rVV10 that rate is 10^-11.5 s⁻¹. The search for poses also met a reacted state (Si₂H₆ → SiH₃* + SiH₃(Cl)*, with what it took from the face in brackets) at about -0.8 eV in r²SCAN+rVV10, below the bound molecule and every product on the surface that is given. No path to it is given, so the molecule may be held more firmly than these values and rates suggest.", "r²SCAN+rVV10": 2.55, "rev-vdW-DF2": 2.46, "optB88-vdW": 2.38, "HSE06-D3(BJ)": 2.43, "ωB97M-V": 2.59}, {"member": "Si₀.₅Ge₀.₅(100)-(2×1), with one H on each dimer atom", "note": "Si₂H₆ → SiH₂(SiH₃)* + H*, opening one of the face's Si–Ge bonds. In r²SCAN+rVV10 that rate is 10^-15.3 s⁻¹. Our H-terminated SiGe(100) is taken to keep all its H, but a dimer's loss of H₂ costs only 1.7 eV on average in r²SCAN+rVV10. So a hot face has some bare dimers, whose reactions are left out, and can outweigh those that are given.", "r²SCAN+rVV10": 2.94, "rev-vdW-DF2": 2.78, "optB88-vdW": 2.68, "HSE06-D3(BJ)": 2.79, "ωB97M-V": 2.97}, {"member": "amorphous Al₂O₃ with 7.2 OH per nm²", "note": "O–H* + Si₂H₆ → O–SiH₃* + SiH₄. In r²SCAN+rVV10 that rate is 10^-3.6 s⁻¹. One of the face's protons moved to, or well towards, another atom under the bound molecule. The binding includes that, and no barrier to it was searched for.", "r²SCAN+rVV10": 1.73, "rev-vdW-DF2": 1.85, "optB88-vdW": 1.73, "HSE06-D3(BJ)": 1.56, "ωB97M-V": 1.7}, {"member": "amorphous HfO₂ with 6.7 OH per nm²", "note": "O–H* + Si₂H₆ → O–SiH₂(SiH₃)* + H₂. In r²SCAN+rVV10 that rate is 10^-1.7 s⁻¹.", "r²SCAN+rVV10": 1.53, "rev-vdW-DF2": 1.62, "optB88-vdW": 1.5, "HSE06-D3(BJ)": 1.36, "ωB97M-V": 1.71}, {"member": "amorphous SiO₂ with 4.1 OH per nm²", "note": "O–H* + Si₂H₆ → O–SiH₂(SiH₃)* + H₂. In r²SCAN+rVV10 that rate is 10^-9.7 s⁻¹.", "r²SCAN+rVV10": 2.36, "rev-vdW-DF2": 2.36, "optB88-vdW": 2.21, "HSE06-D3(BJ)": 2.33, "ωB97M-V": 2.59}, {"member": "amorphous Si₂N₂O with 1.7 NH₂, 3.4 OH and 3.4 NH per nm²", "note": "O–H* + Si₂H₆ → O–SiH₂(SiH₃)* + H₂. In r²SCAN+rVV10 that rate is 10^-8.4 s⁻¹.", "r²SCAN+rVV10": 2.23, "rev-vdW-DF2": 2.22, "optB88-vdW": 2.14, "HSE06-D3(BJ)": 2.12, "ωB97M-V": 2.32}, {"member": "amorphous Si₃N₄ with 4.3 NH₂ and 4.3 NH per nm²", "note": "N–H* + Si₂H₆ → N–SiH₃* + SiH₄. Another proposed path, which might be lower, came to nothing in DFT. In r²SCAN+rVV10 that rate is 10^-8.1 s⁻¹.", "r²SCAN+rVV10": 2.19, "rev-vdW-DF2": 2.14, "optB88-vdW": 2.07, "HSE06-D3(BJ)": 1.95, "ωB97M-V": 2.16}, {"member": "bare Si(100), with buckled dimers (p(2×2))", "note": "Si₂H₆ → SiH₂(SiH₃)* + H*. In r²SCAN+rVV10 that rate is 10^4.2 s⁻¹. Scissions were searched for within a row of dimers. One across the trough between two rows is given only if a pose fell that way, and its top might be lower, as one molecule's was by 0.25 eV.", "r²SCAN+rVV10": 0.92, "rev-vdW-DF2": 0.97, "optB88-vdW": 0.96, "HSE06-D3(BJ)": 0.89}, {"member": "bare Si₀.₅Ge₀.₅(100), with buckled dimers (p(2×2))", "note": "Si₂H₆ → SiH₂(SiH₃)* + H*. In r²SCAN+rVV10 that rate is 10^3.7 s⁻¹. Scissions were searched for within a row of dimers. One across the trough between two rows is given only if a pose fell that way, and its top might be lower, as one molecule's was by 0.25 eV.", "r²SCAN+rVV10": 0.97, "rev-vdW-DF2": 1.17, "optB88-vdW": 1.13, "HSE06-D3(BJ)": 0.93}, {"member": "dried amorphous SiO₂, with strained, exposed Si and 1.4 free OH per nm²", "note": "Si₂H₆ → SiH₂(SiH₃)* + H*, opening one of the face's Si–O bonds. In r²SCAN+rVV10 that rate is 10^-0.3 s⁻¹. The search for poses also met a reacted state (Si₂H₆ → SiH₃* + SiH₃*) at about -1.9 eV in r²SCAN+rVV10, below the bound molecule and every product on the surface that is given. No path to it is given, so the molecule may be held more firmly than these values and rates suggest.", "r²SCAN+rVV10": 1.38, "rev-vdW-DF2": 1.46, "optB88-vdW": 1.31, "HSE06-D3(BJ)": 1.27, "ωB97M-V": 1.37}, {"member": "methylated amorphous SiO₂ (a model of SiOCH), with 2.8 Si–CH₃ and 1.4 OH per nm²", "note": "O–H* + Si₂H₆ → O–SiH₂(SiH₃)* + H₂. In r²SCAN+rVV10 that rate is 10^-10.7 s⁻¹.", "r²SCAN+rVV10": 2.46, "rev-vdW-DF2": 2.46, "optB88-vdW": 2.34, "HSE06-D3(BJ)": 2.38, "ωB97M-V": 2.56}]}]}